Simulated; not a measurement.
{"material": "amorphous Si₃₂Te₆₈", "family": "selector and phase-change alloys", "design": {"base": "Te", "second": "Si", "second_percent": 32, "third": null, "third_percent": 0, "fourth": null, "fourth_percent": 0}, "nominal_atomic_percent": {"Si": 32.0, "Te": 68.0}, "method": "One cell of this glass, which learned potentials quenched from the melt and DFT then relaxed. One cell's values scatter about the glass's. The melts were cooled under a load, which was chosen to bring six trial glasses near their measured densities. So fast a quench leaves more disorder than a real glass has, and the composition may really crystallise or unmix. VASP then calculated the cells in r²SCAN+rVV10 at one k-point, without spin. A cell counts as relaxed if no force is over 0.15 eV/Å. A learned potential proposes how the ions follow a strain or a field, and directions in which it slides are pinned. That can leave one cell's modulus a fifth too high. The moduli are Voigt's averages, an upper bound. Neighbours are counted within 0.4 Å of the sum of their covalent radii but not across four-membered rings, and their means are over the atoms. The mean bond length averages each kind of bond's median. The formation energy is from the elements' crystals and molecules, whose runs had their own cutoff and k-meshes, with no correction. The electrons' responses are plain r²SCAN's. The spectrum is of independent electrons on a finer mesh, with the empty bands raised by HSE06's shift. Tauc's line is fitted where α is 100,000 to 400,000 per cm. The index is at 1550 nm, from that spectrum alone. The index leaves out the defects' absorption, below the Tauc gap or under 0.25 eV in r²SCAN. A nearly gapless cell's index can be a fifth from the others'.", "check_against_measurements": {"summary": "Against measurements on chalcogenide films and glasses, this method's mean error, and its root-mean-square error in a change, were: density 3% low and 4% (32 cases, and 1 with no value); Young's modulus 14% low and 20% (32 cases); index 7% high and 11% (18 cases); dielectric constant κ 4% high and 24% (8 cases, and 2 with no value); Tauc gap 22% low and 29% (27 cases). Over amorphous materials of all sorts, they were 1% high and 2% for 50 bond lengths, and 1% high and 13% for 53 coordination numbers. Between like materials the Tauc gap did no better than predicting no change. There were too few cases to judge dielectric constant κ. No formation energy or thermal conductivity was compared.", "properties": {"density": {"bar": "met", "least_change_taken_as_resolved": "10%"}, "Young's modulus": {"bar": "missed, with an error in a change of 20%, against a bar of 13% and 44% for predicting no change", "least_change_taken_as_resolved": "22%"}, "refractive index": {"bar": "missed, with an error in a change of 11%, against a bar of 3.5% and 22% for predicting no change", "least_change_taken_as_resolved": "13%"}, "mean bond length": {"bar": "missed, with an error in a change of 2.7% among films, against a bar of 2% and 22% for predicting no change", "least_change_taken_as_resolved": "4%"}, "mean coordination number": {"bar": "missed, with an error in a change of 13% (15% among films), against a bar of 10% and 69% for predicting no change", "least_change_taken_as_resolved": "17%"}}, "failed": {"Tauc gap, between like materials": "an error in a change of 29%, against a bar of 9% and 24% for predicting no change"}}, "atoms_in_the_cell": {"Si": 32, "Te": 68}, "density_g_per_cm3": 4.268, "youngs_modulus_gpa": 14.712, "mean_coordination": 2.64, "mean_bond_length_angstrom": 2.545, "formation_energy_ev_per_atom": 0.029, "bulk_modulus_gpa": 11.804, "shear_modulus_gpa": 5.693, "failures": [], "structure_from_the_learned_potential": {"cubic_cell_side_angstrom": 15.457, "positions_angstrom": {"Si": [[3.397, 1.155, 11.492], [6.789, 11.436, 8.819], [10.2, 8.176, 2.759], [11.099, 14.696, 10.536], [15.259, 13.019, 2.741], [7.027, 8.98, 1.353], [8.191, 1.491, 2.833], [10.847, 2.744, 12.15], [10.477, 0.871, 2.79], [0.983, 8.06, 9.108], [6.235, 2.324, 5.111], [2.12, 13.041, 2.795], [7.339, 7.949, 8.818], [12.18, 2.154, 5.316], [9.591, 6.415, 11.184], [14.513, 6.72, 8.967], [1.709, 5.45, 1.892], [1.494, 6.225, 14.424], [1.544, 11.083, 8.051], [10.309, 12.689, 7.657], [13.596, 4.138, 7.352], [0.55, 12.294, 6.275], [4.009, 2.913, 8.335], [7.191, 8.703, 11.057], [11.153, 9.769, 5.348], [3.683, 14.278, 13.616], [3.702, 5.065, 5.322], [12.557, 12.218, 8.112], [4.86, 11.728, 1.056], [13.406, 14.922, 1.013], [4.76, 13.906, 0.209], [14.844, 3.251, 15.266]], "Te": [[6.064, 11.95, 3.252], [0.036, 10.257, 9.977], [5.397, 6.351, 8.684], [13.207, 7.873, 10.715], [9.492, 6.685, 8.673], [7.065, 1.814, 0.597], [5.73, 9.224, 3.485], [0.695, 4.136, 13.236], [4.478, 3.312, 10.791], [3.615, 5.629, 0.235], [11.704, 5.062, 11.262], [14.218, 12.566, 0.51], [7.155, 6.463, 1.173], [2.408, 4.706, 7.458], [9.399, 8.697, 12.279], [2.119, 6.609, 4.078], [8.099, 3.676, 4.085], [6.763, 9.652, 7.077], [11.158, 3.508, 7.174], [2.112, 12.304, 13.451], [11.966, 2.908, 2.886], [3.219, 15.104, 1.811], [3.967, 2.854, 4.112], [14.923, 11.088, 4.348], [1.564, 8.287, 13.018], [0.905, 13.314, 11.203], [14.628, 2.324, 5.953], [0.689, 3.133, 1.985], [5.717, 13.373, 7.753], [3.105, 12.791, 9.207], [9.344, 14.535, 12.324], [12.513, 12.569, 10.647], [5.674, 10.695, 11.024], [2.823, 0.75, 7.83], [6.836, 15.441, 4.348], [14.466, 15.343, 3.258], [10.977, 15.416, 5.074], [5.021, 14.662, 11.489], [10.132, 15.149, 8.225], [5.842, 10.106, 14.871], [7.204, 14.579, 0.112], [13.857, 6.514, 6.53], [6.382, 2.554, 7.612], [1.281, 0.997, 10.054], [7.908, 5.025, 12.458], [9.92, 6.143, 1.301], [2.685, 1.138, 13.884], [2.642, 13.338, 5.265], [10.886, 14.655, 0.976], [2.458, 8.881, 7.217], [12.818, 4.828, 15.174], [9.814, 11.96, 5.268], [8.549, 1.681, 11.804], [9.505, 7.832, 5.162], [2.548, 10.902, 1.546], [12.576, 1.25, 11.035], [14.802, 4.266, 9.564], [15.444, 7.001, 0.84], [9.248, 10.106, 1.482], [12.689, 9.778, 7.398], [12.471, 9.164, 3.234], [2.466, 6.896, 10.818], [5.774, 6.77, 12.012], [9.199, 11.504, 9.593], [5.875, 6.216, 5.871], [10.822, 2.98, 14.681], [14.323, 0.872, 14.564], [14.323, 13.907, 7.308]]}}, "structure_relaxed_by_dft": {"cubic_cell_side_angstrom": 15.503, "positions_angstrom": {"Si": [[3.46, 1.218, 11.696], [6.847, 11.317, 8.899], [10.222, 8.035, 2.842], [11.062, 14.707, 10.503], [15.319, 13.14, 2.662], [6.989, 8.933, 1.449], [8.271, 1.537, 2.896], [10.864, 2.726, 12.165], [10.555, 0.961, 2.782], [1.069, 8.147, 9.138], [6.2, 2.301, 5.122], [2.126, 13.102, 2.701], [7.308, 7.833, 8.922], [12.295, 2.13, 5.339], [9.637, 6.28, 11.277], [14.664, 6.751, 9.119], [1.693, 5.557, 1.833], [1.429, 6.448, 14.399], [1.602, 11.033, 7.799], [10.365, 12.689, 7.615], [13.759, 4.09, 7.413], [0.562, 12.342, 6.148], [3.778, 2.767, 8.314], [7.25, 8.61, 11.152], [11.194, 9.751, 5.37], [3.803, 14.482, 13.743], [3.676, 5.026, 5.272], [12.614, 12.221, 8.066], [4.905, 11.77, 1.041], [13.503, 15.124, 0.939], [4.864, 13.961, 0.248], [14.857, 3.438, 15.283]], "Te": [[6.051, 11.972, 3.274], [0.093, 10.409, 9.767], [5.316, 6.27, 8.782], [13.265, 7.907, 10.747], [9.393, 6.454, 8.764], [7.13, 1.871, 0.652], [5.651, 9.262, 3.546], [0.665, 4.311, 13.253], [4.096, 3.424, 10.747], [3.572, 5.862, 0.147], [11.776, 4.964, 11.246], [14.321, 12.774, 0.395], [7.062, 6.412, 1.319], [2.263, 4.553, 7.301], [9.498, 8.61, 12.276], [2.149, 6.642, 4.034], [8.18, 3.644, 4.293], [6.801, 9.542, 7.149], [11.317, 3.436, 7.258], [2.179, 12.591, 13.287], [12.021, 3.019, 2.965], [3.3, 15.167, 1.808], [4.042, 2.909, 3.941], [14.907, 11.177, 4.237], [1.421, 8.537, 13.069], [0.392, 13.887, 11.603], [14.756, 2.293, 5.952], [0.717, 3.234, 1.92], [5.552, 13.265, 7.958], [3.172, 12.429, 9.192], [9.284, 14.535, 12.268], [12.525, 12.585, 10.607], [5.833, 10.672, 11.153], [2.718, 0.489, 8.012], [6.874, 15.493, 4.35], [14.606, 15.488, 3.177], [11.145, 15.412, 4.978], [5.081, 14.827, 11.566], [10.17, 15.165, 8.161], [5.971, 10.153, 14.957], [7.296, 14.669, 0.178], [14.072, 6.462, 6.639], [6.183, 2.458, 7.632], [1.232, 0.751, 10.406], [7.971, 4.971, 12.676], [9.835, 6.054, 1.313], [2.872, 1.304, 14.122], [2.639, 13.427, 5.167], [10.991, 14.854, 0.905], [2.381, 8.779, 7.043], [12.793, 4.963, 15.2], [9.812, 11.918, 5.257], [8.553, 1.682, 11.804], [9.621, 7.728, 5.271], [2.568, 10.959, 1.445], [12.562, 1.175, 11.03], [14.94, 4.255, 9.651], [15.425, 7.096, 0.833], [9.231, 9.999, 1.628], [12.733, 9.774, 7.416], [12.49, 9.087, 3.223], [2.804, 7.524, 10.894], [5.844, 6.713, 12.178], [9.253, 11.524, 9.586], [5.791, 6.217, 5.959], [10.903, 2.994, 14.7], [14.426, 1.051, 14.559], [14.384, 13.908, 7.259]]}}, "run_times": ["melt and quench on a learned NEP in LAMMPS, and an anneal on PET-MAD-S 1.6, 6 runs (100 atoms): 765 to 2,801 s each on 4 vCPUs (AMD EPYC, Intel Xeon).", "r²SCAN+rVV10 relaxation in VASP, 6 runs (100 atoms): 1,073 to 3,195 s each on 16 vCPUs (AMD EPYC).", "r²SCAN response to a field in VASP, 3 runs (100 atoms): 2,078 to 3,145 s each on 16 vCPUs (AMD EPYC).", "r²SCAN+rVV10 force constants in VASP, 3 runs (100 atoms): 648 to 1,451 s each on 16 vCPUs (AMD EPYC).", "r²SCAN+rVV10 elastic constants in VASP, 6 runs (100 atoms): 855 to 1,484 s each on 16 vCPUs (AMD EPYC, Intel Xeon).", "HSE06 levels in VASP, 4 runs (100 atoms): 207 to 295 s each on 16 vCPUs (AMD EPYC).", "r²SCAN optical spectrum in VASP, 4 runs (100 atoms): 455 to 1,727 s each on 16 vCPUs (AMD EPYC, Intel Xeon).", "r²SCAN response to a field in VASP, with no result: 126 s on 16 vCPUs (AMD EPYC)."]}